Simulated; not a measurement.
{"series": "CCCHCHCHCO*, on the clean faces of conductors", "what_changes": "the face", "about": "These values are gathered from the members' own records, and the series may have further members that aren't given here. A pair of members is compared in the methods that have both. The methods disagree on it if two put it in opposite orders, each by more than any stated margin, and it's otherwise too close to tell if one is within that margin. Signs are counted likewise. A percentage is null where the mean size is within the margin. Agreement between methods doesn't show that they're right.", "quantities": [{"quantity": "the energy of 6 CH4(g) + H2O(g) → CCCHCHCHCO* + 11.5 H2(g), in eV", "methods_and_checks": ["Plane-wave PAW DFT. rev-vdW-DF2 made the structures and vibrations, from starts that learned potentials proposed, and r²SCAN+rVV10, optB88-vdW and RPBE are single points on those structures. optB88-vdW is close kin to rev-vdW-DF2, so their agreement shows little, and RPBE has no dispersion, so it binds large fragments too weakly. A star marks what is adsorbed. Each fragment is alone in its cell on a clean face, where a film that grows is crowded and rough. Energies are electronic, with no zero-point energy unless they say so. Against 9 binding energies of H, O and small molecules on Ru, Rh and Ir, derived from measurements, the mean absolute error was 0.33 eV (29% of the mean size) in rev-vdW-DF2, 0.49 (43%) in r²SCAN+rVV10, 0.33 (29%) in optB88-vdW and 0.29 (25%) in RPBE. In rev-vdW-DF2, all of them were too strong. RPBE's error is mostly that of NH₃ and two alkanes, which it binds too weakly or not at all. In rev-vdW-DF2, 7 differences between them of over 0.2 eV (0.61 on average) were 25% off, and 100% had the right sign. So rev-vdW-DF2 missed our pass mark (0.2 eV and 25%, with differences under 50% off and 85% right in sign). Trends between faces are barely tested. No measured case had a halogen, a precursor or a large ligand, or was on Mo or a compound."], "members": [{"member": "Cu(111)", "rev-vdW-DF2": 9.84, "r²SCAN+rVV10": 10.76, "optB88-vdW": 9.62, "RPBE": 11.13}, {"member": "Ir(100)", "rev-vdW-DF2": 5.5, "r²SCAN+rVV10": 6.03, "optB88-vdW": 5.69, "RPBE": 8.05}], "agreement": {"margin": 0.05, "all methods but RPBE": {"on_each_member's_sign": {"agree": 2, "disagree": 0}, "on_each_pair's_order": {"agree": 1, "disagree": 0}}, "all methods": {"on_each_member's_sign": {"agree": 2, "disagree": 0}, "on_each_pair's_order": {"agree": 1, "disagree": 0}}, "r²SCAN+rVV10 against rev-vdW-DF2": {"on_each_member's_sign": {"agree": 2, "disagree": 0}, "on_each_pair's_order": {"agree": 1, "disagree": 0}, "mean_difference": 0.725, "mean_absolute_difference_as_percent_of_the_mean_size": 9.5, "mean_absolute_difference_in_changes_between_members_as_percent_of_their_mean_size": 9.0}, "optB88-vdW against rev-vdW-DF2": {"on_each_member's_sign": {"agree": 2, "disagree": 0}, "on_each_pair's_order": {"agree": 1, "disagree": 0}, "mean_difference": -0.015, "mean_absolute_difference_as_percent_of_the_mean_size": 2.7, "mean_absolute_difference_in_changes_between_members_as_percent_of_their_mean_size": 9.4}, "RPBE against rev-vdW-DF2": {"on_each_member's_sign": {"agree": 2, "disagree": 0}, "on_each_pair's_order": {"agree": 1, "disagree": 0}, "mean_difference": 1.92, "mean_absolute_difference_as_percent_of_the_mean_size": 25.0, "mean_absolute_difference_in_changes_between_members_as_percent_of_their_mean_size": 29.0}}}]}